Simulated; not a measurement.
{"formula": "Ti5PdZn2", "space_group": "I4/mmm", "property": "electric field gradients and quadrupole couplings", "method": {"name": "r²SCAN", "program": "our DFT code", "known_error": "In our tests on 74 crystals, none a known magnet or with a U, 83 quadrupole couplings lay typically 10% from the measured ones, but small ones can be far off, and in four salts with nearly degenerate d orbitals Fe's Mössbauer splittings were mostly 1.6 to 3 times too large."}, "notes": ["The gradients are for atoms at rest. Vzz is the tensor's principal value of largest size. A coupling is the size of eQVzz/h, for the isotope's tabulated quadrupole moment Q (Stone, IAEA, INDC(NDS)-0833, 2021). A site's number counts its element's sites in the structure's order.", "The gradient at Pd is what is left of large parts that cancel. In our repeats of gradients over 0.3 × 10²¹ V/m² that passed our other checks, our DFT code's and VASP's sizes differed by over a quarter at 3 of 36 sites of Pd and 12 of 55 of Pt.", "The gradients are those of the magnetic state, whose order, uneven filling of the orbitals or slight distortion can give a site a gradient or an asymmetry that the structure's symmetry forbids. Where it makes a site's atoms differ, the largest is given. An NQR line leaves out the hyperfine field of that order, which would split it.", "The remaining notes are on the crystal's structure and ground state.", "r²SCAN can give a metal moments that are too large, or that the real one lacks, and can choose the wrong order."], "caution": "Some of these results are doubtful; see the notes after them.", "structure": {"cell": {"a": 3.89, "c": 16.813}, "sites": [["Ti", "2a", 0, 0, 0], ["Ti", "8g", 0, 0.5, 0.131], ["Pd", "2b", 0, 0, 0.5], ["Zn", "4e", 0, 0, 0.2512]], "relaxed_in": "r²SCAN", "starting_structure": "a calculated one from the Alexandria database"}, "values": {"sites": {"Ti1": {"Vzz_1e21_V_per_m2": -1.12, "asymmetry": 0.0, "isotope": "49Ti", "quadrupole_coupling_size_MHz": 6.7, "highest_NQR_line_MHz": 1.44}, "Ti2": {"Vzz_1e21_V_per_m2": -0.57, "asymmetry": 0.47, "isotope": "49Ti", "quadrupole_coupling_size_MHz": 3.39, "highest_NQR_line_MHz": 0.709}, "Pd": {"Vzz_1e21_V_per_m2": -3.87, "asymmetry": 0.0, "isotope": "105Pd", "quadrupole_coupling_size_MHz": 61.8, "highest_NQR_line_MHz": 18.6}, "Zn": {"Vzz_1e21_V_per_m2": -4.93, "asymmetry": 0.0, "Vzz_axis": "along c", "isotope": "67Zn", "quadrupole_coupling_size_MHz": 14.5, "highest_NQR_line_MHz": 4.36}}}, "ground_state": {"method": "r²SCAN", "program": "our DFT code", "energy_above_hull_meV_per_atom": 78, "magnetic_order": "antiferromagnetic"}, "notes_on_the_results": {"notes": ["At Ti1, Ti2 and Pd, a coarser mesh of k-points may change the gradient by up to a quarter, or by 0.04 × 10²¹ V/m² where it is small."]}, "run_times": {"this_property": ["Our DFT code, r²SCAN single point with electric field gradients, 2 runs (8 atoms, spin-polarised): 42 s (1,600 k-points) and 80 s (3,087 k-points) on 16 vCPUs (AMD EPYC)."]}}